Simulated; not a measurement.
{"formula": "CeCo3B2", "space_group": "P6/mmm", "property": "sound speeds, the Debye temperature, and rough estimates of the thermal conductivity", "method": {"name": "Christoffel's equation for sound, starting from the crystal as relaxed in optB86b-vdW", "program": "VASP 6.6.1", "run_in": "optB86b-vdW", "by_quantity": ["Debye temperature, longitudinal speed of sound, transverse speed of sound: optB86b-vdW, from the elastic constants"], "in_general": "The elastic constants, from strained cells in the ground state's own method, give the speeds and the Debye temperature. Cahill's model gives the conductivity of a glass, and Slack's formula a rough one for the crystal, with no scattering calculated and the anharmonicity guessed from Poisson's ratio. In our test on 51 measured crystals, with r²SCAN's elastic constants, Slack's was typically off by a factor of 2.6, either way. The ground state's own program gives the stresses. Our own scripts fit the elastic constants to them, and apply the published formulas."}, "structure": {"cell": {"a": 5.013, "c": 3.007}, "sites": [["Ce", "1a", 0, 0, 0], ["Co", "3g", 0.5, 0, 0.5], ["B", "2c", "1/3", "2/3", 0]], "relaxed_in": "optB86b-vdW", "starting_structure": "a measured one from the Crystallography Open Database"}, "values": {"longitudinal_sound_speed_of_a_polycrystal_in_km/s": 6.58, "shear_sound_speed_of_a_polycrystal_in_km/s": 3.69, "Debye_mean_of_the_sound_speeds_in_km/s": 4.09, "highest_sound_speed_in_any_direction_in_km/s": 6.81, "lowest_sound_speed_in_any_direction_in_km/s": 3.28, "acoustic_impedance_of_a_polycrystal_in_MRayl": 56.6, "Debye_temperature_from_the_elastic_constants_in_K": 549, "least_lattice_thermal_conductivity_at_300_K_by_Cahill's_model_in_W/(m_K)": 1.28, "lattice_thermal_conductivity_at_300_K_by_Slack's_formula_in_W/(m_K)": null}, "notes_on_the_results": {"notes": ["Sound, from the elastic constants by VASP's optB86b-vdW: in a polycrystal 6.58 km/s lengthwise and 3.69 in shear, from a bulk modulus of 217 GPa, a shear modulus of 117 GPa and a density of 8.59 g/cm³. Its acoustic impedance is 56.6 MRayl.", "The three waves' speeds in km/s are 6.81, 4.16 and 3.64 along a; 5.96, 3.64 and 3.64 along c. Over all directions they range from 3.28 to 6.81.", "Debye temperature: 549 K, from a mean speed of 4.09 km/s, which is over the single crystal's directions and weights the slowest waves most.", "Cahill's model gives 1.28 W/(m K) at 300 K for the conductivity that its lattice would have as a glass, which is roughly the least that it could have.", "In optB86b-vdW it is a metal, whose electrons carry and scatter heat, so Slack's estimate is left out."]}, "run_times": {"this_calculation": ["The learned potential PET-OMat, finite-difference Hessian to precondition DFT's relaxation, 4 runs (6 atoms): 1 to 9 s each on 4 vCPUs (Intel Xeon), summing to 20 s.", "VASP, optB86b-vdW relaxation in a fixed cell for the elastic constants, 4 runs (6 atoms, 4,312 k-points): from 7.3 min (1 step) to 54 min (3 steps) on 16 vCPUs (AMD EPYC), summing to 1.8 h.", "Together these used 29 vCPU-hours."]}}